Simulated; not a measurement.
{"formula": "Ti2Cr2AlC3", "space_group": "P6_3/mmc", "property": "orbital make-up of the electronic states", "method": {"name": "r²SCAN, with Löwdin's projections of the states", "program": "our DFT code", "known_error": "In our tests on 61 crystals, our DFT code and VASP agreed within 0.05 eV on a centre and 1 point on a share nine times in ten, but another choice of orbitals often changes a share by 10 to 60% of itself, and typically moves a centre by 0.1 eV, or by 0.3 for an early metal's d and 0.7 for a metal's p."}, "notes": ["Our DFT code projects the states on free atoms' orbitals, made orthogonal by Löwdin's method, and our own script averages over energy, so counts and shares are approximate.", "A shell's centre is the mean energy of the middle 80% of its filled states, over all its element's atoms, and its marks are the means around their 10% and 90% points. Its count includes its share of the bonds, so a formally empty shell has one too.", "Energies are from the Fermi level, and states are counted down to −17 eV. A shell may have gaps between its marks, so its centre is a mean and needn't be a level. Weight in a distant band can pull a mark far out, and the centre too.", "Densities of states are of both spins, and are converged to about 5%, except beside narrow peaks and in dips. Those at the Fermi level are averaged over about 0.1 eV, so beside a steep edge they take in its tail.", "The rest of the states lies in shells that aren't named, such as most elements' outer s, or in no orbital, as between the atoms. Most metals' empty p shells aren't projected on, so their neighbours' counts and shares take in part of that weight.", "The remaining notes are on the crystal's structure and ground state.", "r²SCAN can give a metal moments that are too large, or that the real one lacks, and can choose the wrong order."], "caution": "The crystal's structure or ground state is in some doubt; see the notes after the results.", "values": {"filled_shells": {"Ti 3d": {"electrons_per_atom": 2.8, "centre_eV": null, "lower_mark_eV": null, "upper_mark_eV": -1.1}, "Cr 3d": {"electrons_per_atom": 5.0, "centre_eV": -2.39, "lower_mark_eV": -5.8, "upper_mark_eV": -0.5}, "Al 3p": {"electrons_per_atom": 2.2, "centre_eV": -3.26, "lower_mark_eV": null, "upper_mark_eV": -1.0}, "C 2p": {"electrons_per_atom": 3.3, "centre_eV": -3.74, "lower_mark_eV": -5.5, "upper_mark_eV": -1.9}}, "states_at_the_fermi_level_per_eV_per_atom": 0.2, "mean_states_per_eV_per_atom_in_ranges_from_the_fermi_level": {"−1.5 to 0 eV": 0.47, "−0.3 to 0 eV": 0.33, "0 to 0.3 eV": 0.27, "0 to 1.5 eV": 0.37}, "shares_at_the_fermi_level_percent": {"Cr 3d": 55, "Ti 3d": 20, "C 2p": 14, "Al 3p": 7, "the rest": 4}, "states_at_the_fermi_level_per_eV_per_atom_of_its_element": {"Ti 3d": 0.17, "Cr 3d": 0.44, "Al 3p": 0.12, "C 2p": 0.073}}, "structure": {"cell": {"a": 2.987, "c": 22.782}, "sites": [["Ti", "4f", "1/3", "2/3", 0.0544], ["Cr", "4e", 0, 0, 0.1567], ["Al", "2c", "1/3", "2/3", 0.25], ["C", "2a", 0, 0, 0], ["C", "4f", "1/3", "2/3", 0.6135]], "relaxed_in": "r²SCAN", "starting_structure": "a calculated one, made by putting other elements into a structure from the Materials Project or the Crystallography Open Database and relaxing it with the learned potential PET-OMat"}, "ground_state": {"method": "r²SCAN", "program": "our DFT code", "energy_above_hull_meV_per_atom": 0, "magnetic_order": "antiferromagnetic"}, "notes_on_the_results": {"notes": ["Part of Ti 3d lies far down, among the s bands, which pull its lower mark down to −8.7 eV, and can pull its centre too, which comes out at −3.40 eV, so neither is given as a value.", "Part of Al 3p lies far down, among the s bands, which pull its lower mark down to −7.1 eV, so that isn't given as a value.", "Within 1.5 eV of the Fermi level the density of states, per eV and atom and averaged over about 0.1 eV, is highest (0.62) at the upper end of that range. Within 1.5 eV of the Fermi level it is lowest (0.20) at the Fermi level.", "The remaining notes are on the crystal's structure and ground state.", "A non-collinear magnetic order, of which none was calculated, is likely to be lower.", "In its magnetic order, a distortion shifts atoms by up to 0.04 Å, which is averaged out in the structure that is given."]}, "run_times": {"this_property": ["Our DFT code, r²SCAN single point with density of states (64 atoms, 144 k-points, 462-point k-mesh for the density of states, spin-polarised): 24 min on 16 vCPUs (AMD EPYC)."]}}